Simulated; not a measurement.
{"formula": "Sc8P3Se4S", "space_group": "R-3m", "property": "relaxed structure and formation energy", "method": {"name": "r²SCAN", "program": "dft", "known_error": "On compounds other than oxides and halides in our tests, it missed measured formation enthalpies by 0.06 eV per atom and volumes by 1.6% on average. Its competing phases and elements may have used any of our builds. Put on one zero, their energies agreed within 0.13 meV per atom in nine of ten, but about one magnetic run in fifty ended in another state."}, "notes": ["A learned potential took the relaxation's first steps, and DFT finished it. No distortion of lower symmetry was looked for, except any that an order of spins or orbitals brings, so the crystal may be unstable against one.", "The hull is built from a list of measured and predicted phases of these elements, in the same method. Most of those were relaxed by a learned potential and then loosely by DFT, which in a few left the potential's cell as it was.", "In our tests the cohesive energies of 22 transition metals missed by 0.4 eV per atom on average, and a compound carries its elements' errors in proportion.", "The states at the Fermi level are averaged over about 0.1 eV.", "A label such as Sc1 counts that element's sites, in the structure's order.", "The formation energy is relative to hcp Sc (ferromagnetic in r²SCAN, unlike the real metal; the moments lower that metal by about 40 meV per Sc atom), black P (measured enthalpies usually start from red P or else from white P, which lies higher), trigonal Se and orthorhombic S₈.", "Our list of phases has no other structure of this formula, so none was compared."], "values": {"formation_energy_eV_per_atom": -1.889, "energy_above_hull_meV_per_atom": 11, "cohesive_energy_eV_per_atom": 5.35, "band_gap_eV": 0.0, "states_at_fermi_level_per_eV_per_atom": 0.39, "unenhanced_sommerfeld_coefficient_mJ_per_K2_per_mol_of_atoms": 0.92, "density_g_per_cm3": 4.27, "volume_Å3_per_atom": 19.48, "magnetic_order": "none", "dimensions_of_bonding": 3, "is_polar": false, "nearest_neighbours_Å": {"Sc–P": 2.59, "Sc–S": 2.63, "Sc–Se": 2.76}, "neighbours": {"Sc1": "3 P at 2.60 Å, 3 Se at 2.79 Å and 3 Sc at 3.56 Å [ScP₃Se₃ octahedron, angles 85 to 93°]", "Sc2": "2 P at 2.59 Å, 1 S at 2.63 Å, 3 Se (1 at 2.76 and 2 at 2.80 Å) and 3 Sc (1 at 3.56 and 2 at 3.60 Å) [ScP₂SSe₃ octahedron, angles 85 to 94°]", "P": "6 Sc (4 at 2.59 and 2 at 2.60 Å)", "Se1": "6 Sc at 2.76 Å", "Se2": "6 Sc (2 at 2.79 and 4 at 2.80 Å)", "S": "6 Sc at 2.63 Å"}, "lowest_mixture_of_other_formulas": [{"formula": "Sc2PSe", "space_group": "P6_3/mmc", "share_of_atoms": 0.75, "formation_energy_eV_per_atom": -1.861, "structure_is_by_analogy": true}, {"formula": "Sc2SeS", "space_group": "P6_3/mmc", "share_of_atoms": 0.25, "formation_energy_eV_per_atom": -2.017, "structure_is_by_analogy": true}], "energy_above_that_mixture_meV_per_atom": 11}, "structure": {"cell": {"a": 7.562, "c": 18.878}, "sites": [["Sc", "6c", 0, 0, 0.2417], ["Sc", "18h", 0.1641, 0.8359, 0.0917], ["P", "9d", 0.5, 0, 0.5], ["Se", "3a", 0, 0, 0], ["Se", "9e", 0.5, 0, 0], ["S", "3b", 0, 0, 0.5]], "relaxed_in": "r²SCAN", "before_relaxation": {"source": "a calculated one from the Alexandria database", "space_group": "R-3m", "cell": {"a": 7.569, "c": 18.925}, "sites": [["Sc", "6c", 0, 0, 0.2417], ["Sc", "18h", 0.1644, 0.8356, 0.0918], ["P", "9d", 0.5, 0, 0.5], ["Se", "3a", 0, 0, 0], ["Se", "9e", 0.5, 0, 0], ["S", "3b", 0, 0, 0.5]]}}, "notes_on_the_results": {"notes": ["Through its 3 P and 3 Se, Sc1 shares edges with 12 Sc, and corners with 6 Sc (Sc–P/Se–Sc 180°). Through its 2 P, 3 Se and 1 S, Sc2 shares edges with 12 Sc, and corners with 6 Sc (Sc–P/S/Se–Sc 180°).", "The relaxed crystal is itself among the listed phases, one from Alexandria.", "No lower state came from starting with parallel spins."]}, "run_times": {"relaxation_and_ground_state": ["The learned potential PET-MAD, first guess at the structure, which DFT may not use (16 atoms): 17 s on 4 vCPUs (AMD EPYC).", "r²SCAN single point, 2 runs (16 atoms): 11 s (5×5×5 k-mesh, light settings) and 15 s (3×3×3 k-mesh, spin-polarised) on 4 vCPUs (AMD EPYC).", "r²SCAN single point, 3 runs (16 atoms): from 8 s (5×5×5 k-mesh, spin-polarised, light settings) to 17 s (9×9×9 k-mesh) on 16 vCPUs (AMD EPYC), summing to 34 s.", "r²SCAN relaxation (16 atoms, 5×5×5 k-mesh, 4 steps): 12 s on 16 vCPUs (AMD EPYC).", "r²SCAN single point with band energies (16 atoms, 196 k-points, bands at 101 k-points): 18 s on 16 vCPUs (AMD EPYC).", "Together these used 20 vCPU-minutes."]}}